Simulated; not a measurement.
{"material": "amorphous SiO₂/largely crystalline HfO₂ with an oxide layer of 75% Ge and 25% Nb", "family": "dipole layers between amorphous silica and largely crystalline hafnia", "design": {"dopant": "Nb", "codopant": "Ge", "share": 75}, "added_cations_1e14_per_cm2": {"Ge": 5.44, "Nb": 1.81}, "method": "Learned potentials made this structure. NEP89 quenched the two films, and PET-MAD relaxed them, and then, with every mass set to 25 u, melted the middle of the stack at 5000 K, held it at 3200 K for 4.5 ps, cooled it to 1400 K in 9 ps and then to 100 K, and relaxed it. r²SCAN at 500 eV (PAW, Γ point, dipole correction) then relaxed it for up to 12 steps, towards 0.12 eV/Å. Atoms tagged 0 stayed where the potentials put them, and those tagged 2 moved as one body. The undoped stacks' and crystalline oxides' values were calculated beforehand in the DFT code, with the same PAW files. A threshold shift is the vacuum step of a blank, which is the same stack with a layer of HfO₂, less this stack's.", "check_against_measurements": "This method missed its check: for six elements, differences between mean shifts were 0.32 V off, where 0.25 was allowed and predicting no change gives 0.44. That supports a large change's direction, and not its size. The other quantities are unchecked. No measured shift was compared for Ge. No measured shift was compared for Nb.", "limits": "There is no silicon channel, gate metal or fixed charge, and the layer was put at the interface by hand. The potentials have no explicit long-range electrostatics. PET-MAD's energies favour large dipoles more than r²SCAN's do, so it probably exaggerates differences between layers. The slab's free faces can set its gap. The melt's height is fixed by an assumed volume for each oxide, which the added thickness mostly repeats.", "note": "This is one small glass. Its step scatters from glass to glass by 0.6 to 1.2 V, depending on the layer, so only the mean of many is a prediction. A state's shares are as the DFT code divides it among the atoms, and another division would give other shares.", "zero_of_the_shifts": "The blank only adds HfO₂ to HfO₂, which should shift nothing, yet its vacuum step lies 0.26 ± 0.05 V from that of the stack with no layer, for an unknown cause. So the zero of these shifts is unsure by about that much, and those from the blank were mostly more negative than the measured ones. This layer's mean shift is negative from the blank and positive from the stack with no layer, so the calculation doesn't show which way it moves a threshold.", "threshold_shift_of_all_cells_V": {"mean": -0.084, "standard_error": 0.078, "cells": 128, "mean_from_the_stack_with_no_layer": 0.18}, "r2SCAN": {"vacuum_step_hafnia_less_silica_eV": -1.804, "slab_gap_eV": 3.939, "highest_filled_state_shares": {"Si": 0.0, "O": 0.95, "Hf": 0.05, "Ge": 0.0, "Nb": 0.0}, "lowest_empty_state_shares": {"Si": 0.0, "O": 0.4, "Hf": 0.6, "Ge": 0.0, "Nb": 0.0}, "threshold_shift_V": 0.953, "largest_force_left_eV_per_angstrom": 0.112, "dopants": {"Ge": {"effective_coordination_number": 3.97, "oxygen_bond_angstrom": 1.748, "share_of_its_oxygens_on_Si": 0.38, "share_of_its_oxygens_on_Hf": 0.33}, "Nb": {"effective_coordination_number": 4.89, "oxygen_bond_angstrom": 1.945, "share_of_its_oxygens_on_Si": 0.33, "share_of_its_oxygens_on_Hf": 0.22}}, "Si_O_Si_bridges": 41, "oxygens_on_one_Si": 14, "O_O_bonds": 0}, "structure_from_the_learned_potentials": {"cell_angstrom": [10.5, 10.5, 29.0], "elements": "Si O Si O O O O O O Si O O O O Si Si O Si O Si O O O O Si O Si Si O O Si O O Si Si Si O O O Si O Si O O O Si Si Si Si O O O O O O O O O O O Si Si O O Si O O Si O O O O O O O Hf Hf O O Hf O O O Hf O O Hf O Hf O O Hf O Hf O O Hf Hf O O Hf O O Hf O O O O Hf Hf Hf O O O O O Hf O Hf O O O O O O O O Hf Hf O O O Hf Hf Hf O O O O O O Hf Hf O Ge O O O O O O Ge O O Ge Nb O Nb O O O O Ge O Ge Ge O O O", "tags": "0001010000110101000111100111100111110110010100100001100100011101111000111121211111212121212121111122121121212222111221222221121112212212122212221111111111111111111111111", "positions_angstrom": [[9.522, 5.212, 6.344], [1.116, 10.161, 7.555], [8.882, 2.516, 6.337], [1.625, 9.867, 11.646], [2.77, 6.05, 5.512], [6.783, 3.182, 12.84], [8.828, 3.955, 5.56], [6.67, 3.954, 8.91], [2.35, 8.626, 5.63], [1.227, 9.735, 5.965], [0.332, 7.939, 12.689], [9.222, 7.099, 10.147], [7.623, 1.512, 6.07], [4.801, 8.115, 10.135], [9.323, 7.994, 6.284], [3.297, 4.46, 9.089], [2.025, 3.406, 5.249], [4.542, 7.228, 8.795], [2.175, 1.933, 7.3], [2.667, 0.53, 11.263], [8.245, 1.133, 10.665], [0.673, 1.857, 9.365], [2.146, 2.041, 11.516], [5.944, 7.46, 7.976], [6.15, 8.318, 6.596], [3.78, 0.339, 12.475], [9.766, 8.474, 13.792], [10.184, 8.095, 9.369], [2.789, 0.413, 9.592], [8.635, 5.38, 7.712], [1.447, 2.0, 5.843], [7.146, 9.246, 10.257], [5.739, 2.016, 10.752], [7.027, 9.411, 13.383], [8.405, 6.009, 10.954], [1.162, 2.89, 10.546], [1.71, 0.561, 5.122], [4.174, 3.142, 9.274], [5.924, 8.591, 12.499], [3.375, 7.465, 6.08], [9.518, 6.581, 5.502], [5.666, 4.08, 16.984], [7.717, 8.217, 6.176], [4.166, 5.775, 9.434], [3.365, 7.484, 7.705], [2.111, 4.739, 6.225], [1.486, 8.27, 11.62], [8.258, 4.146, 8.687], [6.875, 0.624, 7.236], [3.033, 4.495, 7.521], [9.944, 7.774, 7.79], [6.863, 0.498, 13.079], [9.037, 5.681, 12.41], [5.924, 9.937, 6.688], [8.842, 2.826, 7.935], [9.748, 9.606, 9.779], [4.935, 7.755, 5.625], [0.576, 4.932, 6.724], [10.242, 9.147, 5.596], [1.147, 7.855, 10.062], [8.279, 10.277, 9.723], [5.698, 2.694, 9.285], [5.98, 1.523, 8.229], [8.464, 8.869, 12.891], [6.205, 8.122, 10.969], [8.636, 4.6, 10.173], [9.438, 7.25, 14.786], [1.67, 0.915, 8.452], [10.326, 1.927, 5.965], [8.086, 10.448, 8.082], [1.937, 4.208, 9.95], [2.787, 7.429, 12.168], [5.128, 0.874, 20.251], [7.553, 6.977, 17.478], [1.456, 4.57, 23.874], [10.158, 8.77, 19.059], [8.461, 6.015, 22.344], [2.261, 1.893, 17.752], [8.113, 8.651, 19.594], [9.341, 6.783, 16.683], [5.124, 5.519, 17.549], [10.006, 1.827, 16.246], [6.704, 2.18, 21.868], [10.135, 4.994, 19.674], [1.449, 2.127, 23.811], [8.065, 5.705, 20.168], [3.204, 3.423, 23.45], [1.522, 5.52, 20.288], [6.706, 3.43, 23.454], [3.345, 10.187, 18.737], [4.959, 9.821, 23.87], [3.364, 5.2, 19.446], [10.203, 7.422, 21.853], [3.262, 8.642, 19.834], [8.318, 0.783, 20.206], [10.422, 8.608, 17.046], [6.667, 10.233, 19.512], [3.226, 1.526, 19.498], [6.709, 10.149, 22.057], [8.462, 9.827, 23.868], [6.821, 3.798, 20.13], [3.209, 4.894, 22.058], [2.127, 0.522, 15.084], [6.795, 7.094, 19.294], [10.205, 10.149, 22.046], [4.075, 3.384, 19.526], [3.204, 2.172, 21.862], [1.313, 8.725, 20.056], [4.959, 0.764, 22.348], [10.209, 8.676, 23.436], [1.456, 0.761, 22.335], [10.198, 2.176, 21.856], [3.242, 7.134, 18.578], [4.121, 5.341, 14.992], [0.369, 3.415, 18.842], [8.457, 2.134, 23.82], [4.959, 6.012, 22.347], [4.885, 0.344, 15.206], [3.21, 8.675, 23.44], [6.719, 7.428, 21.862], [3.212, 7.421, 21.858], [3.211, 10.145, 22.05], [4.953, 4.573, 23.878], [1.603, 3.531, 15.5], [1.422, 1.132, 20.305], [1.458, 7.379, 23.806], [4.407, 3.069, 16.692], [0.481, 0.102, 16.213], [10.109, 1.766, 19.626], [8.468, 7.384, 23.818], [6.708, 4.9, 22.064], [5.455, 8.577, 19.719], [8.457, 0.768, 22.342], [1.458, 6.007, 22.34], [3.657, 6.631, 16.567], [4.952, 2.13, 23.824], [8.7, 3.376, 20.078], [4.964, 7.38, 23.816], [8.458, 4.578, 23.875], [10.208, 4.894, 22.054], [5.261, 5.742, 20.213], [6.714, 8.677, 23.446], [10.204, 3.424, 23.446], [1.46, 9.821, 23.861], [3.579, 0.829, 14.181], [6.941, 9.135, 14.973], [2.55, 4.935, 17.578], [10.283, 0.214, 18.342], [10.427, 3.355, 11.458], [4.715, 8.25, 16.424], [10.105, 6.698, 18.65], [2.671, 3.312, 16.863], [4.081, 2.553, 13.973], [4.43, 5.056, 12.652], [7.027, 1.703, 11.858], [5.308, 3.91, 13.876], [6.897, 6.629, 11.019], [2.877, 6.058, 13.5], [10.186, 9.793, 14.628], [6.447, 10.305, 17.564], [2.361, 7.039, 15.006], [1.364, 5.084, 13.082], [10.336, 3.451, 15.732], [9.645, 3.575, 14.129], [10.228, 4.464, 12.782], [5.712, 9.629, 16.129], [9.733, 4.813, 16.652], [6.375, 4.133, 15.508], [6.624, 3.559, 18.201]]}, "structure_after_r2SCAN": {"cell_angstrom": [10.5, 10.5, 29.0], "elements": "Si O Si O O O O O O Si O O O O Si Si O Si O Si O O O O Si O Si Si O O Si O O Si Si Si O O O Si O Si O O O Si Si Si Si O O O O O O O O O O O Si Si O O Si O O Si O O O O O O O Hf Hf O O Hf O O O Hf O O Hf O Hf O O Hf O Hf O O Hf Hf O O Hf O O Hf O O O O Hf Hf Hf O O O O O Hf O Hf O O O O O O O O Hf Hf O O O Hf Hf Hf O O O O O O Hf Hf O Ge O O O O O O Ge O O Ge Nb O Nb O O O O Ge O Ge Ge O O O", "tags": "0001010000110101000111100111100111110110010100100001100100011101111000111121211111212121212121111122121121212222111221222221121112212212122212221111111111111111111111111", "positions_angstrom": [[9.522, 5.212, 6.344], [1.116, 10.161, 7.555], [8.882, 2.516, 6.337], [1.826, 9.822, 11.581], [2.77, 6.05, 5.512], [7.022, 3.126, 12.783], [8.828, 3.955, 5.56], [6.67, 3.954, 8.91], [2.35, 8.626, 5.63], [1.227, 9.735, 5.965], [0.529, 7.824, 12.457], [9.434, 7.023, 10.172], [7.623, 1.512, 6.07], [4.857, 8.126, 10.115], [9.323, 7.994, 6.284], [3.298, 4.45, 9.091], [2.025, 3.406, 5.249], [4.542, 7.228, 8.795], [2.175, 1.933, 7.3], [2.827, 0.51, 11.159], [8.358, 1.144, 10.569], [0.69, 1.82, 9.403], [2.245, 1.984, 11.495], [5.944, 7.46, 7.976], [6.15, 8.318, 6.596], [4.052, 0.286, 12.237], [9.968, 8.369, 13.542], [10.28, 8.079, 9.342], [2.869, 0.426, 9.5], [8.635, 5.38, 7.712], [1.447, 2.0, 5.843], [7.216, 9.246, 10.226], [5.82, 2.006, 10.742], [7.254, 9.328, 13.215], [8.511, 5.98, 10.923], [1.212, 2.842, 10.582], [1.71, 0.561, 5.122], [4.19, 3.145, 9.295], [6.064, 8.511, 12.454], [3.375, 7.465, 6.08], [9.518, 6.581, 5.502], [6.307, 4.339, 16.558], [7.717, 8.217, 6.176], [4.144, 5.785, 9.442], [3.365, 7.484, 7.705], [2.111, 4.739, 6.225], [1.699, 8.233, 11.448], [8.258, 4.146, 8.687], [6.875, 0.624, 7.236], [3.033, 4.495, 7.521], [9.944, 7.774, 7.79], [7.087, 0.409, 12.925], [9.09, 5.626, 12.396], [5.924, 9.937, 6.688], [8.842, 2.826, 7.935], [9.816, 9.576, 9.765], [4.935, 7.755, 5.625], [0.576, 4.932, 6.724], [10.242, 9.147, 5.596], [1.312, 7.887, 9.891], [8.357, 10.263, 9.688], [5.711, 2.691, 9.288], [5.98, 1.523, 8.229], [8.647, 8.73, 12.664], [6.289, 8.097, 10.898], [8.704, 4.554, 10.163], [9.742, 7.137, 14.552], [1.67, 0.915, 8.452], [10.326, 1.927, 5.965], [8.086, 10.448, 8.082], [1.94, 4.173, 9.954], [3.002, 7.389, 11.98], [5.761, 0.727, 19.866], [8.111, 6.84, 17.175], [2.106, 4.366, 23.46], [10.766, 8.632, 18.817], [9.111, 5.812, 21.93], [3.203, 1.792, 17.257], [8.709, 8.496, 19.267], [9.884, 6.696, 16.429], [5.61, 5.632, 17.257], [10.483, 1.735, 16.082], [7.354, 1.976, 21.454], [10.785, 4.768, 19.027], [2.099, 1.923, 23.397], [8.705, 5.505, 19.745], [3.855, 3.219, 23.036], [2.119, 5.284, 19.866], [7.356, 3.226, 23.041], [3.978, 10.055, 18.362], [5.609, 9.617, 23.457], [3.997, 5.063, 19.089], [10.853, 7.218, 21.439], [3.869, 8.564, 19.53], [8.978, 0.591, 19.816], [10.902, 8.483, 16.726], [7.298, 10.078, 19.18], [3.895, 1.403, 19.084], [7.359, 9.946, 21.643], [9.112, 9.624, 23.454], [7.482, 3.694, 19.666], [3.859, 4.69, 21.645], [2.464, 0.332, 14.782], [7.376, 6.949, 18.996], [10.856, 9.945, 21.633], [4.802, 3.263, 19.082], [3.854, 1.969, 21.449], [1.935, 8.658, 19.795], [5.609, 0.56, 21.934], [10.859, 8.472, 23.023], [2.107, 0.557, 21.922], [10.848, 1.972, 21.443], [3.726, 7.024, 18.333], [4.454, 5.445, 14.739], [1.198, 3.125, 18.462], [9.107, 1.93, 23.406], [5.609, 5.808, 21.933], [5.22, 0.398, 15.023], [3.86, 8.471, 23.027], [7.369, 7.224, 21.448], [3.862, 7.217, 21.444], [3.861, 9.942, 21.636], [5.603, 4.369, 23.465], [2.076, 3.467, 15.231], [2.108, 0.963, 19.904], [2.108, 7.176, 23.392], [5.092, 3.308, 16.003], [0.842, -0.073, 15.873], [10.783, 1.588, 19.252], [9.119, 7.18, 23.405], [7.358, 4.696, 21.651], [6.052, 8.44, 19.387], [9.107, 0.564, 21.928], [2.108, 5.803, 21.926], [4.008, 6.68, 16.304], [5.602, 1.926, 23.41], [9.354, 3.183, 19.502], [5.614, 7.176, 23.403], [9.108, 4.374, 23.461], [10.858, 4.69, 21.64], [5.918, 5.573, 19.843], [7.364, 8.474, 23.033], [10.854, 3.22, 23.032], [2.11, 9.617, 23.447], [3.917, 0.78, 13.941], [7.266, 9.077, 14.802], [3.123, 4.828, 17.255], [10.964, 0.028, 18.004], [10.503, 3.276, 11.551], [5.0, 8.321, 16.159], [10.763, 6.662, 18.364], [3.337, 3.28, 16.437], [4.298, 2.504, 13.717], [4.6, 4.929, 12.471], [7.167, 1.685, 11.772], [5.541, 3.905, 13.786], [7.01, 6.618, 10.896], [3.103, 6.014, 13.288], [10.393, 9.707, 14.338], [6.941, 10.284, 17.276], [2.585, 6.981, 14.832], [1.527, 5.11, 12.91], [10.864, 3.368, 15.694], [9.935, 3.812, 14.292], [10.363, 4.504, 12.777], [6.053, 9.662, 15.912], [10.401, 4.684, 16.822], [6.936, 4.546, 15.085], [7.248, 3.704, 17.724]]}, "run_times": ["melt and quench of 2 cells with the learned potential PET-MAD, 64 runs (169 atoms): 3,325 to 6,371 s each on 4 vCPUs (AMD EPYC, Intel Xeon).", "r²SCAN relaxation, 128 runs (169 atoms): 109 to 1,990 s each on 16 vCPUs (AMD EPYC, Intel Xeon).", "HSE06 single point, 4 runs (169 atoms): 419 to 728 s each on 16 vCPUs (AMD EPYC, Intel Xeon)."]}